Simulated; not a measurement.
{"formula": "Co4Au2Si7", "space_group": "C2/m", "property": "optical response and colour of a metal", "method": {"name": "r²SCAN", "program": "dft", "known_error": "In our tests on 21 metals, its reflectance near 633 nm missed the measured one by 4 percentage points in the median, but by 19 to 28 in copper, TiN and AuAl₂, and in an earlier test by 38 in VN."}, "notes": ["The spectrum is that of independent particles, without local fields or spin–orbit coupling. The free electrons' damping isn't calculated, but taken as 0.1 eV. The transitions between bands are smeared by 0.1 eV, and their lifetimes, which would smooth peaks and dips, are left out.", "A reflectance is a flat surface's at normal incidence, and the colour is that of its mirror reflection in daylight. They and ε are means over polarisations. The film is free-standing and has that mean ε, and the sunlight is AM1.5G. The sphere is far smaller than the wavelength, and a value for a range is a mean over photon energy.", "The lowest plasmon is taken as the first energy at which ε₁ rises through zero with an ε₂ under 2, or under 5 if that zero is sharp. The strongest peak of energy loss can lie far higher. Over 8 eV ε₁ often grazes zero, so the plasmon can be many eV wide, and another zero could have counted. Its energy hasn't been tested against measurement.", "The remaining notes are on the crystal's structure and ground state.", "r²SCAN puts the magnetic metals Cr, Fe and Co too low in energy beside many of their compounds, so one that has been made can seem unstable, most of all where that element is among its competing phases."], "values": {"unscreened_plasma_energy_of_free_electrons_eV": 3.86, "least_unscreened_plasma_energy_over_polarisations_eV": 2.4, "polarisation_of_plasmon_and_onset": "in the direction in which the crystal conducts best", "lowest_plasmon_eV": 19.1, "interband_onset_eV": null, "reflectance_percent": {"450 nm": 42, "550 nm": 44, "633 nm": 50, "650 nm": 50}, "permittivity_at_633_nm": {"ε1": 4.8, "ε2": 18}, "interband_ε2": {"0.5 eV": 59, "0.75 eV": 26, "1 eV": 18, "1.25 eV": 14, "1.5 eV": 16, "2 eV": 17, "3 eV": 14, "5 eV": 12}, "colour_CIELAB": {"L*": 73, "a*": 4, "b*": 4, "C*": 5}, "sunlight_absorbed_by_an_opaque_piece_percent": 48, "daylight_through_a_10_nm_film_percent": 30, "width_of_hyperbolic_range_eV": 0.23, "absorption_of_a_small_sphere_in_water_um2_per_um3": {"400 to 700 nm": 14, "700 to 1350 nm": 5.9}, "mean_interband_ε2_from_800_to_2500_nm": 23}, "structure": {"cell": {"a": 12.68, "b": 3.702, "c": 7.91, "beta": 108.67}, "sites": [["Co", "4i", 0.1603, 0, 0.5856], ["Co", "4i", 0.5004, 0, 0.8382], ["Au", "4i", 0.3071, 0, 0.9021], ["Si", "2a", 0, 0, 0], ["Si", "4i", 0.0051, 0, 0.3395], ["Si", "4i", 0.3454, 0, 0.5904], ["Si", "4i", 0.3478, 0, 0.2463]], "relaxed_in": "r²SCAN", "starting_structure": "a guess, made by putting other elements into another crystal's structure, and relaxing or resizing it with learned potentials"}, "ground_state": {"method": "r²SCAN", "program": "dft", "energy_above_hull_meV_per_atom": 72, "magnetic_order": "none"}, "notes_on_the_results": {"notes": ["The free electrons' plasma energy is 3.86 eV (5.2 along b, 3.4 at 27° from a and 2.4 at 45° from c). The plasmon is given for light polarised in the direction in which the crystal conducts best. That polarisation's ε₁ first rises through zero at 2.08 eV, but with an ε₂ of 11 that is too damped to count as a plasmon. The lowest zero that is sharp, or has little loss, is the plasmon at 19.10 eV.", "Up to 8 eV, the mean ε₂ of the transitions between bands has a local peak of 18 at 1.9 eV. For light polarised in the direction in which the crystal conducts best, the ε₂ of the transitions between bands is already over 1 at 0.3 eV, the lowest energy that is looked at, so no onset is given. A clear window, in which it stays under 1 just above the plasmon, is looked for only where the plasmon lies under 5 eV.", "At 633 nm, by axis, ε is −0.67 + 13i along b, 0.50 + 19i at 22° from a and 14 + 21i at 41° from c. Depending on the polarisation, the reflectance runs from 48 to 53%, a contrast of 5 points.", "The absorption of a small sphere of it in water has no strong, clear peak between 0.5 and 5 eV, but rises to 38 μm² per μm³ by 5 eV. The sphere's plasmon needs ε₁ near −3.5 and a small ε₂.", "From 1.06 eV to 1.29 eV the crystal is hyperbolic: ε₁ is negative for one polarisation and positive for another, and in both larger in size than ε₂. The loss matters least at 1.17 eV, where ε is −19 + 12i along b and 13 + 9.1i at 37° from c. Its lower end is set by the positive ε₁, and just beyond it ε is 11 + 11i at 47° from c. Its upper end is set by the negative ε₁, and just beyond it ε is −11 + 11i along b."]}, "run_times": {"this_property": ["r²SCAN single point with independent-particle optics (13 atoms, 392 k-points, 196-point k-mesh for the optics, 146 bands, k·p interpolation between the k-points): 46 s on 16 vCPUs (AMD EPYC)."]}}